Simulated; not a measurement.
{"formula": "CaBeTeO5", "space_group": "C2/c", "property": "refractive index and optical absorption", "method": {"name": "r²SCAN by independent particles, moved to HSE06's gap, without excitons, local fields, phonons or spin–orbit coupling", "program": "dft", "known_error": "In our tests on 54 crystals with direct gaps over 1.2 eV, it missed the refractive index measured below the gap by 3% on average, while Abbe numbers were about a quarter too high, and absorption near the edge was often only half the measured."}, "notes": ["If p, d or f levels of Te form a band edge, spin–orbit coupling mixes them, which can brighten a weak or forbidden transition, though not one that parity forbids, and can shrink the spread between polarisations.", "The remaining notes are on the crystal's structure and ground state.", "The gap in r²SCAN is typically 20 to 30% too narrow, by our tests."], "structure": {"cell": {"a": 6.517, "b": 8.62, "c": 7.132, "beta": 115.02}, "sites": [["Ca", "4e", 0, 0.3439, 0.25], ["Be", "4e", 0, 0.691, 0.25], ["Te", "4a", 0, 0, 0], ["O", "4e", 0, 0.082, 0.25], ["O", "8f", 0.1013, 0.2021, 0.615], ["O", "8f", 0.1927, 0.4356, 0.9094]], "relaxed_in": "r²SCAN", "starting_structure": "a calculated one from the Alexandria database"}, "values": {"refractive_index_at_long_wavelengths": 1.82, "electronic_permittivity": 3.3, "refractive_index_at_589_nm": 1.84, "refractive_index_at_589_nm_by_polarisation": {"at 10° from c": 1.8, "along b": 1.86, "at 35° from a": 1.86}, "birefringence_at_long_wavelengths": 0.052, "birefringence_at_589_nm": 0.057, "abbe_number": 47, "onset_of_direct_absorption_at_1_per_μm_eV": 5.11, "onset_above_band_gap_eV": 0.53, "onset_of_direct_absorption_at_10_per_μm_eV": 5.57, "direct_absorption_at_589_nm_per_μm": 0, "efficiency_of_an_ideal_solar_cell_0.5_μm_thick_by_direct_absorption_percent": 0.0}, "ground_state": {"method": "r²SCAN", "program": "dft", "energy_above_hull_meV_per_atom": 15, "magnetic_order": "none"}, "notes_on_the_results": {"notes": ["Every transition is moved up by 1.14 eV, which makes the least direct gap 4.58 eV, as in HSE06. That is also its band gap.", "The transition across r²SCAN's least direct gap, at Γ, is forbidden or nearly so: its Kane energy 2|p|²/m is under 0.01 eV. The first transition at that point whose mean Kane energy is 1 eV or more lies 0.73 eV higher.", "Direct absorption that is under 1 per μm, but can still matter in a thick piece, begins at the least direct gap of 4.58 eV.", "Some polarisation reaches 1 per μm at 5.05 eV, and at 5.30 eV all of them do, a spread of 0.25 eV. The first polarisation lies at 37° from c and the last at 9° from a, 88° apart.", "Up to 12 eV, the mean ε₂, smoothed by 0.1 eV, has peaks of 1.8 at 6.2 eV and 5.1 at 10.4 eV.", "The onsets share the error of HSE06's gap. In our tests on crystals other than halides to which it gave 4 to 6 eV, HSE06 missed 14 measured band gaps by 0.4 eV on average, nearly always too narrow, and 28 edges of absorption by as much, either way."]}, "run_times": {"this_property": ["HSE06 single point with band energies (16 atoms, 30 k-points, bands at 3 k-points): 23 s on 16 vCPUs (Intel Xeon).", "r²SCAN single point with independent-particle optics (16 atoms, 100 k-points, 111 bands, k·p interpolation between the k-points): 85 s on 4 vCPUs (Intel Xeon).", "r²SCAN single point with independent-particle optics (16 atoms, 100 k-points, 1 k-point for the optics, 34 empty bands): 28 s on 4 vCPUs (Intel Xeon).", "Together these used 14 vCPU-minutes."]}}